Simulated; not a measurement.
{"formula": "Sr4S3", "space_group": "R-3m", "property": "optical response and colour of a metal", "method": {"name": "r²SCAN+rVV10", "program": "dft", "known_error": "In our tests on 21 metals, its reflectance near 633 nm missed the measured one by 4 percentage points in the median, but by 19 to 28 in copper, TiN and AuAl₂, and in an earlier test by 38 in VN."}, "notes": ["The spectrum is that of independent particles, without local fields or spin–orbit coupling. The free electrons' damping isn't calculated, but taken as 0.1 eV. The transitions between bands are smeared by 0.1 eV, and their lifetimes, which would smooth peaks and dips, are left out.", "A reflectance is a flat surface's at normal incidence, and the colour is that of its mirror reflection in daylight. They and ε are means over polarisations. The film is free-standing and has that mean ε, and the sunlight is AM1.5G. The sphere is far smaller than the wavelength, and a value for a range is a mean over photon energy. The dip is the lowest clear local minimum from 390 to 750 nm, and its place is only rough.", "Local fields would change ε most for light polarised perpendicular to its layers."], "caution": "Some of these results are doubtful; see the notes after them.", "values": {"unscreened_plasma_energy_of_free_electrons_eV": null, "polarisation_of_plasmon_and_onset": "none, as they are those of the mean ε", "lowest_plasmon_eV": null, "interband_onset_eV": null, "reflectance_percent": {"450 nm": 8, "550 nm": 13, "633 nm": 10, "650 nm": 9}, "permittivity_at_633_nm": {"ε1": 3.4, "ε2": 1.4}, "dip_in_reflectance": {"wavelength_nm": 460, "reflectance_percent": 8}, "interband_ε2": {"0.5 eV": 18, "0.75 eV": 7.1, "1 eV": 3.3, "1.25 eV": 2.3, "1.5 eV": 1.8, "2 eV": 1.4, "3 eV": 0.3, "5 eV": 4.0}, "colour_CIELAB": {"L*": 43, "a*": -15, "b*": 9, "C*": 17}, "sunlight_absorbed_by_an_opaque_piece_percent": 79, "daylight_through_a_10_nm_film_percent": 80, "width_of_hyperbolic_range_eV": 0.0, "absorption_of_a_small_sphere_in_water_um2_per_um3": {"400 to 700 nm": 5.6, "700 to 1350 nm": 14}, "mean_interband_ε2_from_800_to_2500_nm": 5.4}, "structure": {"cell": {"a": 4.244, "c": 42.018}, "sites": [["Sr", "6c", 0, 0, 0.1243], ["Sr", "6c", 0, 0, 0.3745], ["S", "3a", 0, 0, 0], ["S", "6c", 0, 0, 0.2503]], "relaxed_in": "r²SCAN+rVV10", "starting_structure": "a guess, made by putting other elements into a known structure and scaling its cell"}, "ground_state": {"method": "r²SCAN+rVV10", "program": "dft", "energy_above_hull_meV_per_atom": 44, "magnetic_order": "none"}, "notes_on_the_results": {"notes": ["In this method it is a semimetal, whose few free carriers depend on how the Fermi level is smeared. Their plasma energy comes out about 1.3 eV (1.5 across c and 0.5 along c), which is too rough to count as a value, and the plasmon gets none either.", "Up to 8 eV, the mean ε₂ of the transitions between bands has local peaks of 2.9 at 2.4 eV and 4.9 at 5.6 eV. It is already over 1 at 0.3 eV, the lowest energy that is looked at, so no onset is given. But it falls under 1 higher up. Counting only energies below 5 eV, it stays there longest from 2.57 eV, and that stretch ends at 3.43 eV.", "At 633 nm, by axis, ε is 2.1 + 0.59i across c and 6.1 + 3.1i along c. Depending on the polarisation, it reflects 4% across c and 21% along c, a contrast of 17 points.", "Between 0.5 and 5 eV, a small sphere of it in water absorbs with its most prominent peak at 1.08 eV, where its cross-section for each volume is 21 μm² per μm³ and ε is −2.3 + 3.4i for the polarisation that absorbs most. By 5 eV that cross-section has risen further, to 30. The sphere's plasmon needs ε₁ near −3.5 and a small ε₂.", "From 0.3 eV, the lowest energy that is looked at, to 1.47 eV, ε₁ is negative for one polarisation and positive for another, and that is the widest of several such stretches. But to count as hyperbolic it has to be larger in size than ε₂ in both, and no such range is 0.05 eV wide. Within that stretch it comes nearest at 0.88 eV, where ε is −5.2 + 5.9i across c and 4.2 + 2.3i along c."]}, "run_times": {"this_property": ["r²SCAN+rVV10 single point with independent-particle optics (7 atoms, 289 k-points, 109 bands, k·p interpolation between the k-points): 43 s on 4 vCPUs (AMD EPYC)."]}}